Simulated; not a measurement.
{"formula": "HgCdS2", "space_group": "Pmn2_1", "property": "point defect", "of": {"defect": "S on Hg's site"}, "method": {"name": "r²SCAN+rVV10 supercell at one k-point, searched from several starting structures in PBEsol, corrected for its size, and set against HSE06's band edges", "program": "VASP 6.6.1, with our DFT code for the band edges and the permittivity, and pydefect 0.10.1 for the correction", "known_error": "This sort of defect wasn't checked systematically, but donors' levels deeper than 0.1 eV were 0.4 eV from measured ones on average, and anion vacancies' 0.6 eV; formation energies were 0.5 eV off for Schottky and Frenkel pairs, nearly all in halides, and a like calculation of neutral oxygen vacancies was 0.8 eV off."}, "notes": ["Charges from +4 to 0 were calculated, in a supercell of 48 atoms whose images lie 9.9 Å apart. There, at one mean-value k-point, away from Γ, VASP relaxed 16 defect structures with PBEsol, and then, with r²SCAN+rVV10, the best at each charge that the defect held. A relaxation stops, often at its first step in the second functional, once it is predicted to gain under 4 meV more in the first or 8 meV in the second, and that gain is counted. One that runs out of steps may have up to 50 meV left. The size correction (after Kumagai and Oba) uses a static permittivity of 12.4 to 14.1 by axis.", "The remaining notes are on the crystal's structure and ground state.", "Without spin–orbit coupling, a narrow gap in r²SCAN+rVV10 of a compound of Sb, Te, Hg or Tl can be too wide as well as too narrow."], "caution": "Some of these results are doubtful; see the notes after them.", "values": {"host_band_gap_eV": 1.24, "stable_charges": [2, 1, 0], "further_charges_may_be_stable": true, "transition_levels": [{"charges": "+2/+1", "above_valence_band_eV": 0.24, "below_conduction_band_eV": 1.0}, {"charges": "+1/0", "above_valence_band_eV": 0.58, "below_conduction_band_eV": 0.66}], "formation_energy_with_fermi_level_at_valence_band_top_eV": {"+3": 0.99, "+2": 0.8, "+1": 1.04, "0": 1.61}, "formation_energy_with_fermi_level_in_mid_gap_eV": 1.61, "growth_for_these_energies": {"favours_the_defect": "most", "chemical_potentials_from_elements_at_0_K_eV": {"S": 0.0, "Hg": -0.48}, "in_equilibrium_with": ["the phases into which the crystal would decompose, in its place", "elemental S", "solid CdS from the Materials Project"]}, "opposite_growth": {"chemical_potentials_from_elements_at_0_K_eV": {"S": -0.48, "Hg": 0.0}, "in_equilibrium_with": ["the phases into which the crystal would decompose, in its place", "elemental Hg", "solid CdS from the Materials Project"], "adds_to_formation_energy_eV": 0.97}, "unpaired_electrons": {"+2": 0, "+1": 1, "0": 0}, "capture_of_a_carrier": {"charge_before": 1, "captures": "electron", "zero_phonon_line_eV": 0.66, "relaxation_energy_eV": 0.49, "mean_phonon_energy_meV": 18, "huang_rhys_factor": null, "classical_barrier_to_nonradiative_capture_eV": 0.02, "emission_peak_if_radiative_eV": null, "emission_width_at_300_K_eV": null}}, "structure": {"cell": {"a": 4.162, "b": 7.18, "c": 6.78}, "sites": [["Hg", "2a", 0, 0.0849, 0], ["Cd", "2a", 0, 0.4174, 0.4981], ["S", "2a", 0, 0.0846, 0.6222], ["S", "2a", 0, 0.4207, 0.1242]], "relaxed_in": "r²SCAN+rVV10", "starting_structure": "a calculated one from the Alexandria database"}, "ground_state": {"method": "r²SCAN+rVV10", "program": "our DFT code", "energy_above_hull_meV_per_atom": 25, "magnetic_order": "none"}, "notes_on_the_results": {"notes": ["Aligned by the mean electrostatic potential, HSE06's valence-band top lies 0.35 eV below r²SCAN+rVV10's, and its conduction-band bottom 0.29 eV above r²SCAN+rVV10's, whose gap is 0.61 eV with the supercell's settings. These values leave out spin–orbit coupling, which narrows the ground state's gap by 0.02 eV. Unless it is said below, a deep level stays put while those edges move, so its depth changes by that edge's shift.", "At a charge of +2, it has 3 S at 2.01 to 2.61 Å, where Hg had 4 S at 2.55 Å (of which 1 S is now 2.86 Å away), and lies 0.3 Å off the site. At a charge of +1, with one unpaired electron and 39% of the atoms' spin on one S, it has 2 S at 2.02 to 2.09 Å, where Hg had 4 S at 2.55 Å (of which 2 S are now 2.95 Å away), and lies 0.6 Å off the site. At a charge of 0, it has 2 S at 2.15 Å, where Hg had 4 S at 2.55 Å (of which 2 S are now 2.81 to 3.28 Å away), and lies 0.9 Å off the site.", "These energies put the crystal 25 meV per atom above its competing phases of other formulas, which is within the functional's error, so it is taken as level with them, which narrows the chemical potentials' range or fixes them.", "At a charge of +1 the defect can capture an electron from the conduction-band bottom, which frees 0.66 eV. The atoms then move, by 11.2 amu^½ Å in mass-weighted distance, and give 0.49 eV to phonons, so the emission peaks at 0.18 eV. Of that relaxation, 0.11 eV is the correction for the cell's size, mostly for the ions' polarisation beyond it. The motion and its forces are only those within the cell. By the forces that set off that motion, the phonons' mean energy is 18 meV, and so the Huang–Rhys factor is 27. That makes the band 0.22 eV wide at half its height in the cold, and 0.38 eV at 300 K. The two states' parabolas cross 0.02 eV up, which is the classical barrier to capture without light. Any error in HSE06's gap passes into these energies. Stiff modes rule the phonons' mean energy, and far softer ones the atoms' motion, so that Huang–Rhys factor can't be trusted. By these energies so much of what the capture frees goes to phonons that it would hardly give light, so its peak and width are only for information. In our tests in GaN, this method's emission peaks were 0.15 to 0.9 eV too low.", "No run was made at a negative charge, since the search stops where PBEsol shows no level of the defect's own for more electrons, so such a state isn't ruled out. That near the valence-band top, and at so high a charge, (+2/+1) may not lie in the gap at all, given the error of the correction for the cell's size.", "At a charge of +3, where it isn't stable, the last carriers may be the band's own, which only so small a cell holds near the defect. The level (+2/+1) lies inside r²SCAN's own valence band, and would leave the gap if it moved with that edge to HSE06's. Places off the site weren't searched at a charge of +4, and so small an ion may lie lower at one. Only the nearest neighbours are listed, so longer bonds may be left out."]}, "run_times": {"this_property": ["Our DFT code, r²SCAN single point, 2 runs (8 atoms): 9 s (54 k-points) and 19 s (180 k-points) on 4 vCPUs (AMD EPYC).", "Our DFT code, r²SCAN single point with band energies (8 atoms, 128 k-points, bands at 142 k-points): 17 s on 16 vCPUs (AMD EPYC).", "Our DFT code, r²SCAN single point with band energies, 2 runs (8 atoms, bands at 4 k-points): 15 s (108 k-points) and 17 s (128 k-points) on 4 vCPUs (AMD EPYC).", "Our DFT code, HSE06 single point (8 atoms, 108 k-points): 58 s on 16 vCPUs (AMD EPYC).", "Our DFT code, r²SCAN DFPT Γ-point phonons, permittivity and Born charges with their ground state (8 atoms, 180 k-points, further k-points of its own for the field's response): 65 s on 16 vCPUs (AMD EPYC).", "pydefect, finite-size charge corrections, 15 runs: 2 s each on 4 vCPUs (AMD EPYC), summing to 30 s.", "Its runs, timed or not, include those on the perfect crystal, and any on an element, but not those behind its hull of competing phases."]}}